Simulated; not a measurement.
{"formula": "NdHO", "space_group": "P4/nmm", "property": "lattice thermal conductivity", "of": {"temperature_K": 600}, "method": {"name": "the phonons' Boltzmann equation with three-phonon, four-phonon and isotope scattering, and wave-like tunnelling between branches, on forces from r²SCAN", "program": "Our DFT code, phono3py 4.13 and FourPhonon 1.3, with our own scripts for the force constants", "known_error": "In our test of r²SCAN near 300 K on 7 crystals with such strongly damped phonons, it was typically a factor of 1.4 from the measured value, and mostly too low. None of those was a metal or a magnet, or held hydrogen."}, "notes": ["The crystal is taken as perfectly ordered, and any mixing of its elements on one kind of site, as in a solid solution, would usually lower the conductivity, and greatly if their masses differ widely.", "The conductivity is a mean over directions, for the perfect lattice as it is at 0 K, whether or not that survives to this temperature.", "The force constants were fitted to the forces in 58 randomly displaced supercells, with Born charges found by perturbation theory in our DFT code with r²SCAN.", "The strongest bonds set the cubic forces' share, which says little of a loosely held atom.", "The carriers' medians are weighted by the heat that each mode carries, and that of the free path needn't be the product of the other two. These medians follow whichever modes still carry the heat, so more scattering can raise them.", "Branches are counted from the lowest at each wavevector.", "The phonons' mesh has 225 wavevectors, and a listed mode's share of the heat is that of all its equivalent wavevectors together. The modes nearest Γ also stand for the longer waves that the mesh misses, so their shares, and those of the lowest frequencies, depend on the mesh.", "Tunnelling between branches is in the conductivity, and is left out of the shares of the heat and of the medians.", "The 4f levels of Nd, which scatter phonons and hold heat in a real crystal, are left out.", "Hydrogen's zero-point motion is large, and its effect on the force constants is left out. In our test, r²SCAN gave LiH 1.5 times its measured conductivity, and NaH 3 times a pressed pellet's.", "An element's sites are numbered in the order in which the structure lists them.", "Wavevectors q are in the reciprocal axes of the conventional cell.", "Our tests of these vibrations against measurement had no crystal with a partly filled 4f shell in the core.", "The remaining notes are on the crystal's structure and ground state.", "A real form can lie above another if it is made at high pressure or temperature. DFT can also misrank two forms, as r²SCAN puts rutile above anatase, and hcp Co above bcc.", "Nd is calculated as trivalent, with its 4f electrons held in the core, so their moment and levels are left out. Its PAW file is pslibrary's, regenerated with an added f projector that was set by agreement with VASP.", "The gap in r²SCAN is usually too narrow, but the 4f levels that are left out, above all Pr's and Tb's, can really lie inside a wide gap, and make the real one narrower still."], "caution": "Some of these results are doubtful; see the notes after them.", "values": {"conductivity_W_per_m_K": 6.1, "conductivity_by_axis_W_per_m_K": {"a": 6.4, "b": 6.4, "c": 5.5}, "isotopically_pure_conductivity_W_per_m_K": 6.2, "conductivity_in_100_nm_grains_W_per_m_K": 4.0, "conductivity_by_axis_within_one_100_nm_grain_W_per_m_K": {"a": 4.3, "b": 4.3, "c": 3.4}, "frequency_below_which_heat_is_carried_in_100_nm_grains_cm-1": {"50%": 72, "90%": 154}, "percent_of_heat_by_the_lowest_three_branches_in_100_nm_grains": 61, "lattice_thermal_diffusivity_mm2_per_s": 2.5, "isochoric_heat_capacity_MJ_per_m3_K": 2.48, "heat_carriers": {"median_free_path_nm": 50, "median_speed_km_per_s": 2.9, "median_lifetime_ps": 13, "percent_of_heat_capacity_that_carries_half_the_heat": 0.66}, "frequency_below_which_heat_is_carried_cm-1": {"50%": 59, "90%": 136}, "percent_of_heat_by_frequency_cm-1": {"0 to 40": 29, "40 to 60": 25, "60 to 80": 19, "80 to 100": 8, "100 to 120": 5, "120 to 140": 6, "140 to 160": 3, "160 to 180": 0, "180 to 200": 1, "over 200": 5}, "percent_of_heat_by_branch": {"1": 23, "2": 24, "3": 27, "4": 3, "5": 2, "6": 2, "7 to 72": 19}, "modes_that_carry_the_most_heat": [{"branch": 2, "at": "q = (1/5, 0, 0)", "equivalent_wavevectors": 4, "frequency_cm-1": 27, "speed_km_per_s": 3.0, "lifetime_ps": 100, "percent_of_heat": 7.6}, {"branch": 3, "at": "q = (0, 0, 1/9)", "equivalent_wavevectors": 2, "frequency_cm-1": 36, "speed_km_per_s": 5.3, "lifetime_ps": 75, "percent_of_heat": 5.8}, {"branch": 3, "at": "q = (1/5, 0, 0)", "equivalent_wavevectors": 4, "frequency_cm-1": 47, "speed_km_per_s": 5.4, "lifetime_ps": 24, "percent_of_heat": 5.4}, {"branch": 1, "at": "q = (1/5, 0, 1/9)", "equivalent_wavevectors": 8, "frequency_cm-1": 32, "speed_km_per_s": 2.9, "lifetime_ps": 51, "percent_of_heat": 5.1}, {"branch": 3, "at": "q = (1/5, 0, 1/9)", "equivalent_wavevectors": 8, "frequency_cm-1": 59, "speed_km_per_s": 5.2, "lifetime_ps": 13, "percent_of_heat": 4.3}, {"branch": 2, "at": "q = (1/5, 0, 1/9)", "equivalent_wavevectors": 8, "frequency_cm-1": 33, "speed_km_per_s": 2.9, "lifetime_ps": 37, "percent_of_heat": 3.8}, {"branch": 3, "at": "q = (1/5, 1/5, 0)", "equivalent_wavevectors": 4, "frequency_cm-1": 66, "speed_km_per_s": 5.3, "lifetime_ps": 21, "percent_of_heat": 3.7}, {"branch": 3, "at": "q = (1/5, 1/5, 1/9)", "equivalent_wavevectors": 8, "frequency_cm-1": 74, "speed_km_per_s": 4.9, "lifetime_ps": 10, "percent_of_heat": 2.7}], "heat_capacity_weighted_anharmonic_linewidth_percent_of_frequency": 4.7, "cubic_forces_at_classical_thermal_displacements_percent_of_harmonic": 25, "four_phonon_percent_of_heat_carrying_phonons_scattering": 7, "tunnelling_percent_of_conductivity": 10}, "structure": {"origin_choice": 2, "cell": {"a": 7.894, "c": 5.575}, "sites": [["Nd", "2a", 0.75, 0.25, 0], ["Nd", "2c", 0.25, 0.25, 0.0538], ["Nd", "4e", 0, 0, 0.5], ["O", "8i", 0.25, 0.5147, 0.2561], ["H", "8i", 0.25, 0.0206, 0.7529]], "relaxed_in": "r²SCAN", "starting_structure": "a calculated one from the Materials Project"}, "ground_state": {"method": "r²SCAN", "program": "our DFT code", "energy_above_hull_meV_per_atom": 25, "magnetic_order_without_4f_moments": "none"}, "notes_on_the_results": {"notes": ["The conductivity would be 7% higher without four-phonon scattering, and unchanged in the relaxation-time approximation.", "Our own correction for the longest sound waves, which phono3py's mesh samples poorly, gives 16% of the conductivity.", "The grains' walls are taken to scatter every phonon. The conductivity in grains includes 0.59 W/(m K) of tunnelling, which was calculated again with the walls' scattering added to the modes' widths. The values by axis within one grain include tunnelling.", "Tunnelling isn't calculated again for the mean values without four-phonon scattering and with one isotope of each element, but is held at 0.59 W/(m K).", "By the fitted force constants, the lowest optical mode at Γ is 88 cm⁻¹, moving the atoms mostly perpendicular to c, with 97% of its kinetic energy on Nd (97% on Nd3); and the lowest mode of the waves that double the cell, at X, is 61 cm⁻¹, moving the atoms mostly perpendicular to c, with 93% of its kinetic energy on Nd (50% on Nd3 and 22% on Nd1). A mode can be low because its atoms are heavy, so these shares needn't show which atom is held most loosely.", "At 600 K its phonons are strongly damped. Heat then also shifts their frequencies, which is left out, and can change the value by a third or more.", "A separate calculation of its harmonic spectrum, by frozen waves, found no imaginary mode at its own wavevectors.", "The remaining notes are on the crystal's structure and ground state.", "The crystal lies 25 meV per atom above another structure of this formula, one from our own calculations in space group P-62m."]}, "run_times": {"this_property": ["Drawing of randomly displaced supercells: 2 s on 4 vCPUs (AMD EPYC).", "Our DFT code, r²SCAN single point, 62 runs: from 8 s (72 atoms, 4 k-points) to 33 s (120 atoms, 2×2×2 k-mesh) on 16 vCPUs (AMD EPYC), summing to 15 min.", "Our DFT code, r²SCAN DFPT permittivity and Born charges with their ground state (24 atoms, 48 k-points): 79 s on 16 vCPUs (AMD EPYC).", "phono3py and FourPhonon, phonon Boltzmann transport with three-phonon scattering and randomly sampled four-phonon processes, after a fit of force constants to given forces (24 atoms, 225 three-phonon q-points): 4.1 min on 16 vCPUs (AMD EPYC).", "Together these used 5.5 vCPU-hours."]}}